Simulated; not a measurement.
{"formula": "Mg2TiO4", "space_group": "P4_122", "property": "spin–orbit splittings at the band edges", "method": {"name": "r²SCAN with spin–orbit coupling", "program": "dft", "known_error": "In our tests on 11 semiconductors with no atom heavier than tellurium, r²SCAN's split-off energies were typically 5% under the measured ones (in Carrier and Wei, arXiv:cond-mat/0403409), while its gaps are usually too narrow, and its spin splittings have had only one test against measurement (Sakano et al., arXiv:1205.3005)."}, "notes": ["The bands, and so the gap, were made self-consistent with spin–orbit coupling, with no atom moved.", "Coordinates of k are in the reciprocal axes of the conventional cell.", "The remaining notes are on the crystal's structure and ground state.", "In a wide-gap oxide of Ti, V, Nb, Ta, Mo or W, the gap in r²SCAN is typically 0 to 15% below the measured edge of absorption, by our tests."], "structure": {"cell": {"a": 5.978, "c": 8.395}, "sites": [["Mg", "4a", 0, 0.2484, 0], ["Mg", "4c", 0.2521, 0.2521, 0.375], ["Ti", "4b", 0.5, 0.2365, 0], ["O", "8d", 0.0265, 0.2627, 0.7523], ["O", "8d", 0.2607, 0.4831, 0.9834]], "relaxed_in": "r²SCAN", "starting_structure": "a calculated one from the Materials Cloud three-dimensional crystals database, as copied in the data set Massive Atomic Diversity"}, "values": {"r²SCAN_gap_without_the_coupling_eV": 3.97, "r²SCAN_gap_with_the_coupling_eV": 3.96, "valence_top_at": "near k = (0.01, 0, 0)", "conduction_bottom_at": "near k = (0.01, 0, 0)", "valence_spin_splitting_meV": 0, "valence_spin_splitting_coefficient_α_eV_Å": "under 0.05", "conduction_spin_splitting_meV": 0, "conduction_spin_splitting_coefficient_α_eV_Å": "under 0.05"}, "ground_state": {"method": "r²SCAN", "program": "dft", "energy_above_hull_meV_per_atom": 5, "magnetic_order": "none"}, "notes_on_the_results": {"notes": ["Without the coupling, neither edge is a threefold level that lies clear of the other bands, so no split-off energy is given.", "Spins at the valence edge: the band's two branches lie within 1 meV of each other. Near Γ they have no splitting that is linear in k, or one with a coefficient under 0.05 eV Å.", "Spins at the conduction edge: the band's two branches lie within 1 meV of each other. Near Γ they have no splitting that is linear in k, or one with a coefficient under 0.05 eV Å."]}, "run_times": {"this_property": ["r²SCAN+SOC single point with band energies (28 atoms, 36 k-points, with a search for the band edges): 7.0 min on 16 vCPUs (Intel Xeon)."]}}